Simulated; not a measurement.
{"formula": "CdIn2Se4", "space_group": "I-42m", "property": "lattice thermal conductivity", "of": {"temperature_K": 300}, "method": {"name": "the phonons' Boltzmann equation with three-phonon, four-phonon and isotope scattering, and wave-like tunnelling between branches, on forces from r²SCAN+rVV10", "program": "The DFT code, phono3py 4.13 and FourPhonon 1.3, with our own scripts for the force constants", "known_error": "In our test of r²SCAN near 300 K on 44 crystals that are bonded in three dimensions, it lay typically 13% above single crystals' measured values and 50% above polycrystals', and one in ten was off by a factor of 2."}, "notes": ["The crystal is taken as perfectly ordered, and any mixing of its elements on one kind of site, as in a solid solution, would usually lower the conductivity, and greatly if their masses differ widely.", "The conductivity is a mean over directions, for the perfect lattice as it is at 0 K, whether or not that survives to this temperature.", "The force constants were fitted to the forces in 148 randomly displaced supercells, with Born charges found by perturbation theory with r²SCAN.", "The strongest bonds set the cubic forces' share, which says little of a loosely held atom.", "The carriers' medians are weighted by the heat that each mode carries, and that of the free path needn't be the product of the other two. These medians follow whichever modes still carry the heat, so more scattering can raise them.", "Branches are counted from the lowest at each wavevector.", "The phonons' mesh has 1,690 wavevectors, and a listed mode's share of the heat is that of all its equivalent wavevectors together. The modes nearest Γ also stand for the longer waves that the mesh misses, so their shares, and those of the lowest frequencies, depend on the mesh.", "Tunnelling between branches is in the conductivity, and is left out of the shares of the heat and of the medians.", "The grains' walls are taken to scatter every phonon. The values by axis within one grain include tunnelling.", "Wavevectors q are in the reciprocal axes of the conventional cell.", "The remaining notes are on the crystal's structure and ground state.", "The gap in r²SCAN+rVV10 is typically 20 to 30% too narrow, by our tests."], "structure": {"cell": {"a": 5.789, "c": 11.852}, "sites": [["Cd", "2a", 0, 0, 0], ["In", "4d", 0, 0.5, 0.25], ["Se", "8i", 0.2226, 0.2226, 0.3845]], "relaxed_in": "r²SCAN+rVV10", "starting_structure": "a calculated one from the Materials Project"}, "values": {"conductivity_W_per_m_K": 4.3, "conductivity_by_axis_W_per_m_K": {"a": 4.8, "b": 4.8, "c": 3.3}, "isotopically_pure_conductivity_W_per_m_K": 4.4, "conductivity_in_100_nm_grains_W_per_m_K": 2.7, "conductivity_by_axis_within_one_100_nm_grain_W_per_m_K": {"a": 3.1, "b": 3.1, "c": 1.8}, "frequency_below_which_heat_is_carried_in_100_nm_grains_cm-1": {"50%": 41, "90%": 71}, "percent_of_heat_by_the_lowest_three_branches_in_100_nm_grains": 64, "lattice_thermal_diffusivity_mm2_per_s": 3.1, "isochoric_heat_capacity_MJ_per_m3_K": 1.4, "heat_carriers": {"median_free_path_nm": 44, "median_speed_km_per_s": 1.5, "median_lifetime_ps": 27, "percent_of_heat_capacity_that_carries_half_the_heat": 2.0}, "frequency_below_which_heat_is_carried_cm-1": {"50%": 34, "90%": 66}, "percent_of_heat_by_frequency_cm-1": {"0 to 10": 4, "10 to 20": 18, "20 to 30": 18, "30 to 40": 22, "40 to 50": 13, "50 to 60": 9, "60 to 70": 8, "70 to 80": 3, "over 80": 4}, "percent_of_heat_by_branch": {"1": 26, "2": 26, "3": 22, "4": 6, "5": 6, "6": 5, "7 to 21": 8}, "modes_that_carry_the_most_heat": [{"branch": 3, "at": "q = (1/13, 0, 0)", "equivalent_wavevectors": 4, "frequency_cm-1": 13, "speed_km_per_s": 3.0, "lifetime_ps": 140, "percent_of_heat": 2.4}, {"branch": 3, "at": "q = (1/13, 0, 1/5)", "equivalent_wavevectors": 8, "frequency_cm-1": 22, "speed_km_per_s": 3.0, "lifetime_ps": 56, "percent_of_heat": 2.0}, {"branch": 1, "at": "q = (1/13, 0, 0)", "equivalent_wavevectors": 4, "frequency_cm-1": 8, "speed_km_per_s": 1.9, "lifetime_ps": 270, "percent_of_heat": 2.0}, {"branch": 2, "at": "q = (1/13, 0, 0)", "equivalent_wavevectors": 4, "frequency_cm-1": 10, "speed_km_per_s": 2.1, "lifetime_ps": 210, "percent_of_heat": 1.8}, {"branch": 1, "at": "q = (1/13, 0, 1/5)", "equivalent_wavevectors": 8, "frequency_cm-1": 10, "speed_km_per_s": 1.4, "lifetime_ps": 210, "percent_of_heat": 1.7}, {"branch": 3, "at": "q = (2/13, 1/13, 1/5)", "equivalent_wavevectors": 16, "frequency_cm-1": 39, "speed_km_per_s": 3.0, "lifetime_ps": 32, "percent_of_heat": 1.6}, {"branch": 1, "at": "q = (2/13, 1/13, 0)", "equivalent_wavevectors": 8, "frequency_cm-1": 14, "speed_km_per_s": 2.5, "lifetime_ps": 83, "percent_of_heat": 1.5}, {"branch": 3, "at": "q = (1/13, 1/13, 0)", "equivalent_wavevectors": 4, "frequency_cm-1": 22, "speed_km_per_s": 3.4, "lifetime_ps": 74, "percent_of_heat": 1.5}], "heat_capacity_weighted_anharmonic_linewidth_percent_of_frequency": 1.1, "cubic_forces_at_classical_thermal_displacements_percent_of_harmonic": 21, "four_phonon_percent_of_heat_carrying_phonons_scattering": 14, "tunnelling_percent_of_conductivity": 2}, "ground_state": {"method": "r²SCAN+rVV10", "program": "dft", "energy_above_hull_meV_per_atom": 0, "magnetic_order": "none"}, "notes_on_the_results": {"notes": ["The conductivity would be 17% higher without four-phonon scattering, and 2% lower in the relaxation-time approximation.", "Our own correction for the longest sound waves, which phono3py's mesh samples poorly, gives 8% of the conductivity.", "By the fitted force constants, the lowest optical mode at Γ is 56 cm⁻¹, moving the atoms mostly perpendicular to c, with 37% of its kinetic energy on Se, 35% on Cd and 28% on In; and the lowest mode of the waves that double the cell, at q = (1/2, 1/2, 0), is 29 cm⁻¹, with 41% of its kinetic energy on Se, 34% on Cd and 25% on In. Under 40 cm⁻¹ the fit can be off by tens of cm⁻¹, and can hide a weak instability. A mode can be low because its atoms are heavy, so these shares needn't show which atom is held most loosely.", "A separate calculation of its harmonic spectrum, by frozen waves, found no imaginary mode at its own wavevectors."]}, "run_times": {"this_property": ["Drawing of randomly displaced supercells: 1 s on 4 vCPUs (AMD EPYC).", "r²SCAN+rVV10 single point, 152 runs: from 12 s (21 atoms, 9 k-points) to 2.6 min (21 atoms, 32 k-points) on 4 vCPUs, summing to 84 min.", "r²SCAN DFPT permittivity and Born charges with their ground state (7 atoms, 147 k-points, further k-points of its own for the field's response): 3.1 min on 4 vCPUs (Intel Xeon Platinum 8259CL).", "phono3py and FourPhonon, phonon Boltzmann transport with three-phonon scattering and randomly sampled four-phonon processes, after a fit of force constants to given forces (7 atoms, 1,690 three-phonon q-points): 5.9 min on 16 vCPUs (AMD EPYC).", "Together these used 7.4 vCPU-hours."]}}